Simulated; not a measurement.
{"formula": "Y2C3", "space_group": "I-43d", "property": "surface energy and work function", "of": {"face": "(2 1 1)", "terminations": ["Y, with C at 0.15 Å and C at 0.69 Å beneath it as cut", "Y, with Y at 0.67 Å and C at 0.80 Å beneath it as cut"]}, "method": {"name": "r²SCAN on a slab", "program": "dft", "known_error": "In our r²SCAN tests, work functions were 0.2 eV too low on average and up to 0.7 (37 faces of 16 crystals), and five elements' mean surface energies within 21% of measurement; compounds' are untested."}, "notes": ["The surface stress is rough: in our test on one face of a metal, it went from 0.8 to 1.9 N/m with the mesh and the thickness.", "The cut breaks 33.6 Y–C (2.51 to 2.82 Å) and 14.4 Y–Y (3.40 to 3.57 Å) bonds per nm², for the two new faces together.", "The slab's two sides differ, so its energy and stress are their means, and any pair of numbers is in the order of the terminations.", "The slab is bare and stoichiometric. A learned potential (PET-OMat) chose its cut and starting positions, from which r²SCAN relaxed it, with its middle held. A reconstruction may have been missed, and no other thickness was tried."], "values": {"mean_surface_energy_J_per_m2": 1.21, "work_function_eV": [2.72, 3.06], "mean_tensile_surface_stress_averaged_over_directions_N_per_m": 0.5, "outer_atoms_move_out_from_slab_middle_A": [{"Y": -0.12}, {"Y": -0.12}]}, "structure": {"cell": {"a": 8.243}, "sites": [["Y", "16c", 0.0501, 0.0501, 0.0501], ["C", "24d", 0.2944, 0, 0.25]], "relaxed_in": "r²SCAN", "starting_structure": "a calculated one from the Materials Project", "slab": {"atoms": 80, "thickness_A": 13.5, "surface_cell": {"a": 7.14, "b": 11.66, "gamma": 90.0}}}, "ground_state": {"method": "r²SCAN", "program": "dft", "energy_above_hull_meV_per_atom": 70, "magnetic_order": "none"}, "notes_on_the_results": {"notes": ["Another cut of this face gives 1.31 J/m², as the mean of its two sides."]}, "run_times": {"this_property": ["The learned potential PET-OMat, screening and relaxations of candidate slabs, 4 runs: from 1.9 min (at most 112 atoms, 1 face) to 8.1 min (at most 112 atoms, 6 faces) on 16 vCPUs, summing to 19 min.", "r²SCAN relaxation in a fixed cell, 6 runs (cell with vacuum): from 10 min (40 atoms, 36 k-points, 8 steps) to 65 min (80 atoms, 24 k-points, 15 steps) on 16 vCPUs, summing to 2.6 h.", "r²SCAN single point, 10 runs: from 38 s (20 atoms, 768 k-points) to 12 min (80 atoms, 32 k-points, cell with vacuum) on 16 vCPUs, summing to 39 min.", "Together these used 57 vCPU-hours.", "These runs were for 6 cuts of its faces together."]}}